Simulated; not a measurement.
{"formula": "Sr6Cr2RuO12", "space_group": "P-1", "property": "Mössbauer parameters", "of": {"nucleus": "99Ru"}, "method": {"name": "r²SCAN", "program": "dft", "known_error": "In our tests its isomer shifts missed 11 measured ones by 0.06 mm/s on average, of a range of 1.9."}, "notes": ["The parameters are for atoms at rest. Velocities are for the γ ray of 89.4 keV. They are calculated without the U, on the structure and in the magnetic order that r²SCAN+U gave. The coupling is eQVzz, for the excited level's tabulated quadrupole moment Q of +231 mb (Stone, IAEA, INDC(NDS)-0833, 2021).", "The hyperfine field rests on the calculated magnetic order, leaves out its orbital and dipolar parts, which can be as large, and isn't given as a value. In our tests on two oxides, with parallel spins, it was 0.9 and 2.9 times the measured one.", "The isomer shift is against Ru metal, from the density at the nucleus by a straight line that is fitted to the measured shifts of 11 sites. Four of those are complex ions, which we calculated in salts of our own choice. We haven't compared this nucleus's calculated couplings with measured ones.", "The gradients are those of the magnetic state, whose order, uneven filling of the orbitals or slight distortion can give a site a gradient or an asymmetry that the structure's symmetry forbids.", "The gradient at Ru depends on how its open d shell is filled, which spin–orbit coupling, left out here, can change. In our tests on four salts of Fe with nearly degenerate d orbitals, the splittings were mostly 1.6 to 3 times too large.", "The remaining notes are on the crystal's structure and ground state.", "r²SCAN+U can choose the wrong magnetic order, or give one to a crystal that really has none.", "With a U, an order of the d orbitals can distort a crystal far more than it really does."], "caution": "The crystal's structure or ground state is in some doubt; see the notes after the results.", "structure": {"cell": {"a": 5.44, "b": 6.847, "c": 8.564, "alpha": 112.11, "beta": 107.66, "gamma": 90.34}, "sites": [["Sr", "2i", 0.1168, 0.7134, 0.2432], ["Sr", "2i", 0.2139, 0.2904, 0.4359], ["Sr", "2i", 0.4521, 0.7078, 0.9033], ["Cr", "2i", 0.3363, 0.9993, 0.6634], ["Ru", "1a", 0, 0, 0], ["O", "1b", 0, 0, 0.5], ["O", "1f", 0.5, 0, 0.5], ["O", "2i", 0.0522, 0.3176, 0.1057], ["O", "2i", 0.1731, 0.0003, 0.8347], ["O", "2i", 0.28, 0.6843, 0.5631], ["O", "2i", 0.328, 0.0004, 0.1685], ["O", "2i", 0.3859, 0.316, 0.7736]], "relaxed_in": "r²SCAN+U (U = 1 eV on Cr)", "starting_structure": "a guess, made by putting other elements into another crystal's structure, and relaxing or resizing it with learned potentials"}, "values": {"sites": {"Ru": {"isomer_shift_mm_per_s": 0.02, "quadrupole_coupling_mm_per_s": -0.12, "Vzz_1e21_V_per_m2": -1.51, "asymmetry": 0.39, "Vzz_axis": "towards a neighbouring O", "contact_hyperfine_field_T": null}}}, "ground_state": {"method": "r²SCAN+U", "program": "dft", "energy_above_hull_meV_per_atom": 6, "magnetic_order": "ferrimagnetic", "kind_of_order_is_decided_in_this_method": false}, "notes_on_the_results": {"notes": ["At Ru the calculation gives a contact hyperfine field of +41.3 T, counted as positive along the crystal's net spin moment.", "By Löwdin's projections, Ru's d orbitals hold 6.05 electrons, and dxy + dx²−y² − (dxz + dyz)/2 − dz² is 0.00, with z along the axis of Vzz. These counts move charge from anions to cations, so they compare only between sites with like neighbours, and to about 0.03 electron. A positive imbalance makes Vzz more positive, but uneven p orbitals, which aren't counted, often outweigh it.", "The remaining notes are on the crystal's structure and ground state.", "The crystal's relaxation began in space group C2/m with 21 atoms in the primitive cell, and didn't keep that symmetry.", "The magnetic order is undecided, since the lowest states are too close to rank with confidence.", "The electrons with a U may settle in several states, and this is the lowest that a search found in this cell.", "The crystal has moments on Ru, which has no U, and in our tests on such compounds so narrow a gap in r²SCAN+U was typically a seventh of HSE06's.", "The ground state leaves out spin–orbit coupling, which is strong on Ru, and can change or remove the moments, and with them the order and any gap."]}, "run_times": {"this_property": ["r²SCAN single point, 3 runs (21 atoms, spin-polarised): from 41 s (45 k-points) to 86 s (180 k-points) on 16 vCPUs (AMD EPYC), summing to 3.5 min.", "r²SCAN single point with electric field gradients (21 atoms, 180 k-points, spin-polarised): 79 s on 16 vCPUs (AMD EPYC).", "Together these used 77 vCPU-minutes."]}}